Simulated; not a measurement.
{"material": "amorphous La₅₃Hf₄₇ oxide", "family": "amorphous high-κ oxides", "design": {"base": "Hf", "second": "La", "second_percent": 53, "third": null, "third_percent": 0, "fourth": null, "fourth_percent": 0, "nitrogen": 0}, "nominal_atomic_percent": {"Hf": 17.18, "La": 19.38, "O": 63.44}, "method": "One cell of this glass, which learned potentials quenched from the melt and DFT then relaxed. One cell's values scatter about the glass's. Springs kept the hot anions from pairing. So fast a quench leaves more disorder than a real glass has, and the composition may really crystallise or unmix. VASP then calculated the cells in r²SCAN+rVV10 at one k-point, without spin. A cell counts as relaxed if no force is over 0.15 eV/Å. A learned potential proposes how the ions follow a strain or a field, and directions in which it slides are pinned. That can leave one cell's modulus a fifth too high. The moduli are Voigt's averages, an upper bound. Neighbours are counted within 1.32 times the cation's usual distance to its three nearest anions, and their means are over the cations. The mean bond length averages each kind of bond's median. The formation energy is from the elements' crystals and molecules, whose runs had their own cutoff and k-meshes, with no correction. The electrons' responses are plain r²SCAN's. The spectrum is of independent electrons on a finer mesh, with the empty bands raised by HSE06's shift. Tauc's line is fitted where α is 30,000 to 200,000 per cm, and no gap is given where it ends well below the cells' lowest transitions. The index is at 633 nm, from ε∞ in a finite field, with that spectrum's dispersion.", "check_against_measurements": {"summary": "Against measurements on dense films and bulk glasses of oxides and oxynitrides, this method's mean error, and its root-mean-square error in a change, were: density 1% low and 5% (45 cases); Young's modulus 18% low and 21% (29 cases); index 1% high and 3% (34 cases); dielectric constant κ 3% low and 37% (76 cases); Tauc gap 13% low and 23% (31 cases, and 1 with no value). Over amorphous materials of all sorts, they were 1% high and 2% for 50 bond lengths, and 1% high and 13% for 53 coordination numbers. No formation energy or thermal conductivity was compared.", "properties": {"density": {"bar": "met", "least_change_taken_as_resolved": "12%"}, "Young's modulus": {"bar": "missed, with an error in a change of 21% (23% among films), against a bar of 11% and 64% for predicting no change", "least_change_taken_as_resolved": "26%"}, "refractive index": {"bar": "missed, with an error in a change of 4.1% among films, against a bar of 3.5% and 19% for predicting no change", "least_change_taken_as_resolved": "7%"}, "dielectric constant κ": {"bar": "missed, with an error in a change of 37% (45% among films), against a bar of 15% and 90% for predicting no change", "least_change_taken_as_resolved": "57%"}, "Tauc gap": {"bar": "missed, with an error in a change of 23%, against a bar of 9% and 39% for predicting no change", "least_change_taken_as_resolved": "26%"}, "mean bond length": {"bar": "missed, with an error in a change of 2.7% among films, against a bar of 2% and 22% for predicting no change", "least_change_taken_as_resolved": "4%"}, "mean coordination number": {"bar": "missed, with an error in a change of 13% (15% among films), against a bar of 10% and 69% for predicting no change", "least_change_taken_as_resolved": "17%"}}}, "known_limit": "In the comparison with measurements, five of nine films with much La or Zr had a calculated κ of 1.6 to 1.8 times the measured one, though two of LaLuO₃ had a third too little. So a rise in κ that comes from adding either may not be real.", "atoms_in_the_cell": {"Hf": 17, "La": 20, "O": 64}, "density_g_per_cm3": 7.285, "youngs_modulus_gpa": 98.859, "mean_coordination": 6.459, "mean_bond_length_angstrom": 2.313, "formation_energy_ev_per_atom": -3.746, "static_dielectric_constant": 19.39, "refractive_index": 2.024, "tauc_gap_ev": 5.316, "bulk_modulus_gpa": 96.141, "shear_modulus_gpa": 37.203, "electronic_dielectric_constant": 3.978, "hse06_gap_between_levels_at_gamma_ev": 5.011, "failures": [], "structure_from_the_learned_potential": {"cubic_cell_side_angstrom": 11.646, "positions_angstrom": {"Hf": [[10.649, 8.246, 10.191], [5.484, 9.884, 1.07], [10.979, 0.295, 10.171], [11.047, 5.4, 2.376], [2.582, 10.415, 2.687], [1.314, 6.288, 7.746], [11.413, 2.293, 1.704], [11.28, 10.136, 1.359], [4.077, 10.648, 5.823], [4.809, 8.029, 3.745], [8.507, 2.148, 9.215], [4.482, 1.372, 8.026], [4.311, 7.958, 9.11], [11.234, 4.594, 5.572], [9.565, 11.146, 7.392], [6.811, 8.337, 6.43], [5.526, 6.624, 0.386]], "La": [[3.057, 1.022, 11.373], [4.329, 4.915, 5.565], [8.141, 10.327, 4.096], [8.257, 0.555, 0.976], [10.773, 4.735, 9.926], [1.483, 7.442, 4.313], [9.914, 1.64, 4.59], [3.608, 4.447, 9.713], [1.021, 2.08, 8.066], [6.605, 10.678, 9.251], [1.698, 10.101, 8.236], [2.059, 7.881, 0.355], [7.435, 6.064, 9.122], [1.883, 2.021, 4.27], [7.636, 4.014, 1.215], [10.152, 7.88, 6.464], [3.247, 4.451, 1.86], [5.46, 1.245, 3.303], [7.072, 2.497, 6.277], [7.999, 5.775, 4.486]], "O": [[1.315, 0.25, 9.964], [11.413, 11.628, 8.048], [2.792, 0.326, 7.033], [1.183, 6.305, 2.161], [5.516, 5.17, 1.761], [3.576, 6.479, 3.798], [8.316, 8.21, 4.915], [5.726, 9.576, 5.033], [0.931, 8.048, 6.743], [10.033, 10.892, 5.502], [6.539, 2.027, 1.644], [3.634, 8.859, 1.994], [3.765, 3.228, 11.591], [5.301, 0.56, 6.263], [4.804, 3.332, 7.351], [0.81, 9.375, 2.967], [3.93, 9.416, 7.428], [1.263, 4.472, 8.87], [2.634, 8.792, 9.852], [5.067, 8.562, 11.094], [6.205, 8.292, 8.392], [9.462, 2.316, 2.33], [9.049, 1.435, 7.133], [6.579, 10.86, 2.469], [11.362, 8.216, 0.54], [6.612, 1.566, 8.597], [8.951, 0.079, 9.452], [5.791, 6.955, 5.213], [7.843, 10.02, 7.063], [8.052, 6.801, 6.966], [3.473, 6.119, 0.136], [10.958, 0.762, 0.501], [1.825, 2.388, 1.79], [8.646, 4.083, 8.768], [7.576, 1.075, 4.47], [4.538, 0.014, 9.522], [1.627, 5.352, 5.907], [5.202, 6.226, 9.867], [10.709, 2.282, 9.555], [9.332, 3.954, 5.37], [1.561, 10.761, 0.967], [6.802, 10.706, 11.462], [10.323, 9.196, 8.402], [0.489, 7.048, 9.611], [0.261, 2.696, 5.947], [11.631, 3.851, 3.486], [10.518, 10.167, 11.012], [11.142, 4.19, 0.726], [3.774, 3.261, 3.949], [5.998, 8.034, 2.036], [3.308, 6.495, 8.06], [10.958, 5.705, 7.27], [3.275, 0.078, 4.136], [8.313, 2.441, 11.14], [9.585, 10.588, 2.266], [7.235, 5.854, 11.457], [10.907, 6.317, 4.428], [3.206, 9.181, 4.505], [3.042, 2.247, 9.129], [4.143, 11.382, 1.496], [9.436, 6.755, 10.099], [9.052, 5.544, 2.426], [6.412, 4.161, 4.89], [0.093, 1.007, 3.287]]}}, "structure_relaxed_by_dft": {"cubic_cell_side_angstrom": 11.593, "positions_angstrom": {"Hf": [[10.565, 8.107, 10.17], [5.483, 9.885, 1.08], [10.979, 0.31, 10.153], [10.989, 5.434, 2.319], [2.579, 10.402, 2.637], [1.301, 6.253, 7.704], [11.343, 2.29, 1.699], [11.21, 10.043, 1.357], [4.044, 10.624, 5.791], [4.768, 8.005, 3.707], [8.467, 2.066, 9.196], [4.527, 1.366, 7.984], [4.298, 7.911, 9.051], [11.18, 4.575, 5.505], [9.514, 11.0, 7.412], [6.748, 8.287, 6.388], [5.499, 6.663, 0.376]], "La": [[3.092, 1.088, 11.348], [4.292, 4.917, 5.557], [8.074, 10.282, 4.097], [8.188, 0.622, 1.028], [10.734, 4.647, 9.869], [1.467, 7.44, 4.306], [9.886, 1.589, 4.613], [3.604, 4.443, 9.651], [1.053, 2.045, 8.015], [6.542, 10.551, 9.249], [1.727, 10.071, 8.28], [1.951, 7.851, 0.368], [7.377, 5.954, 9.027], [1.867, 2.018, 4.229], [7.579, 4.054, 1.207], [10.078, 7.843, 6.413], [3.221, 4.499, 1.869], [5.472, 1.359, 3.415], [7.151, 2.624, 6.353], [7.922, 5.754, 4.428]], "O": [[1.352, 0.437, 9.919], [11.383, 11.489, 8.058], [2.772, 0.33, 6.981], [1.213, 6.28, 2.143], [5.498, 5.259, 1.809], [3.525, 6.461, 3.783], [8.235, 8.152, 4.864], [5.685, 9.52, 4.988], [0.928, 8.036, 6.766], [10.02, 10.67, 5.541], [6.466, 2.097, 1.662], [3.617, 8.822, 1.956], [3.793, 3.28, 11.556], [5.287, 0.572, 6.197], [4.894, 3.36, 7.363], [0.815, 9.293, 2.887], [3.956, 9.359, 7.405], [1.268, 4.442, 8.835], [2.642, 8.714, 9.843], [5.141, 8.593, 10.995], [6.207, 8.196, 8.349], [9.42, 2.346, 2.359], [9.052, 1.344, 7.138], [6.523, 10.891, 2.493], [11.078, 8.055, 0.644], [6.586, 1.451, 8.589], [8.956, 0.006, 9.512], [5.716, 6.909, 5.197], [7.741, 9.986, 7.017], [7.995, 6.728, 6.885], [3.448, 6.177, 0.142], [10.801, 0.735, 0.522], [1.812, 2.389, 1.748], [8.376, 3.912, 8.476], [7.593, 1.088, 4.502], [4.487, 11.566, 9.453], [1.622, 5.33, 5.87], [5.172, 6.202, 9.823], [10.647, 2.283, 9.466], [9.282, 3.923, 5.338], [1.534, 10.749, 0.957], [6.819, 10.703, 11.443], [10.103, 9.058, 8.405], [0.494, 6.997, 9.625], [0.257, 2.677, 5.899], [11.584, 3.858, 3.432], [10.999, 10.025, 10.82], [11.088, 4.187, 0.688], [3.73, 3.282, 3.942], [5.996, 8.057, 2.033], [3.302, 6.449, 7.983], [10.91, 5.656, 7.233], [3.283, 0.108, 4.101], [8.3, 2.532, 11.088], [9.499, 10.507, 2.214], [7.181, 5.852, 11.387], [10.843, 6.305, 4.382], [3.174, 9.166, 4.469], [3.092, 2.268, 9.057], [4.109, 11.344, 1.473], [9.382, 6.562, 10.01], [9.002, 5.561, 2.396], [6.354, 4.099, 4.826], [0.095, 0.962, 3.246]]}}, "run_times": ["melt and quench on the learned potential PET-MAD-S 1.6 (with VASP's single points, to correct its pressure), 6 runs (96 to 104 atoms): 5,594 to 16,414 s each on 4 vCPUs (AMD EPYC, Intel Xeon).", "r²SCAN+rVV10 relaxation in VASP, 6 runs (96 to 104 atoms): 722 to 2,689 s each on 16 vCPUs (AMD EPYC).", "r²SCAN response to a field in VASP, 4 runs (101 to 104 atoms): 2,859 to 4,791 s each on 16 vCPUs (AMD EPYC, Intel Xeon).", "r²SCAN response to a field in VASP (again, by damped steps, as the Born charges had missed their sum rule) (101 atoms): 3,139 s on 16 vCPUs (AMD EPYC).", "r²SCAN+rVV10 force constants in VASP, 4 runs (101 to 104 atoms): 1,064 to 2,738 s each on 16 vCPUs (AMD EPYC, Intel Xeon).", "r²SCAN+rVV10 elastic constants in VASP, 6 runs (96 to 104 atoms): 2,030 to 4,405 s each on 16 vCPUs (AMD EPYC, Intel Xeon).", "HSE06 levels in VASP, 4 runs (101 to 104 atoms): 314 to 857 s each on 16 vCPUs (AMD EPYC).", "r²SCAN optical spectrum in VASP, 4 runs (101 to 104 atoms): 1,034 to 2,179 s each on 16 vCPUs (AMD EPYC)."]}